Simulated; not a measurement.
{"formula": "Zr2TiPdN", "space_group": "P4/mmm", "property": "magnetic ground state among collinear orders", "method": {"name": "r²SCAN", "program": "dft", "known_error": "On metals with no moment on V to Ni or in an f shell in our tests, it told rightly whether a magnet has a net moment or is an antiferromagnet in 4 of 7, gave moments to 7 of 18 that have no magnetic order, and made weak magnets' moments several times too large. Its competing phases and elements may have used any of our builds. Put on one zero, their energies agreed within 0.13 meV per atom in nine of ten, but about one magnetic run in fifty ended in another state."}, "notes": ["The moments are spins alone, and a site's is that within a sphere whose radius is about 0.4 of its atom's shortest bond.", "r²SCAN can give a metal moments that are too large, or that the real one lacks, and can choose the wrong order."], "caution": "Some of these results are doubtful; see the notes after them.", "structure": {"cell": {"a": 4.471, "c": 4.039}, "sites": [["Zr", "2e", 0, 0.5, 0.5], ["Ti", "1a", 0, 0, 0], ["Pd", "1c", 0.5, 0.5, 0], ["N", "1b", 0, 0, 0.5]], "relaxed_in": "r²SCAN", "starting_structure": "a calculated one from the Alexandria database"}, "values": {"magnetic_order": "ferromagnetic", "kind_of_order_is_decided_in_this_method": true, "net_moment_μB_per_formula_unit": 0.85, "magnetisation_T": 0.12, "site_moments_μB": {"Zr": 0.04, "Ti": 0.37}, "spin_polarisation_at_fermi_level_percent": -6, "list_of_orders": [{"order": "parallel spins", "energy_meV_per_magnetic_atom": 0}, {"order": "spins opposed in none of the Ti–Ti pairs at 4.04 Å and half at 4.47 Å", "energy_meV_per_magnetic_atom": 5.0}, {"order": "spins opposed in none of the Ti–Ti pairs at 4.04 Å and 3/4 at 4.47 Å", "energy_meV_per_magnetic_atom": 9.2}, {"order": "spins opposed in all of the Ti–Ti pairs at 4.04 Å and all at 4.47 Å", "energy_meV_per_magnetic_atom": 11.1}]}, "ground_state": {"method": "r²SCAN", "program": "dft", "energy_above_hull_meV_per_atom": 93}, "notes_on_the_results": {"notes": ["By their coarse meshes of k-points, the list's energies can be several meV off.", "The polarisation is averaged over about 0.1 eV, and is negative since it favours the minority spin.", "The pairs that N bridges at over 140° are Ti–N–Ti at 4.04 Å (180°).", "This is the lowest state found from eight collinear starts. The list's distances and energies, per Ti, are from rougher runs with fewer k-points, on the structure relaxed from parallel spins. The list leaves out further states, from +12.3 up."]}}